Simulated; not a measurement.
{"formula": "BaSe", "space_group": "Fm-3m", "property": "point defect", "of": {"defect": "interstitial H"}, "method": {"name": "r²SCAN+rVV10 supercell at one k-point, searched from several starting structures in PBEsol, corrected for its size, and set against HSE06's band edges", "program": "VASP 6.6.1, with our DFT code for the band edges and the permittivity, and pydefect 0.10.1 for the correction", "known_error": "Hydrogen's levels were 0.07 eV from measured ones on average in eight semiconductors; formation energies were 0.5 eV off for Schottky and Frenkel pairs, nearly all in halides, and a like calculation of neutral oxygen vacancies was 0.8 eV off."}, "notes": ["Charges from +1 to −1 were calculated, in a supercell of 54 atoms whose images lie 14.0 Å apart. There, at one mean-value k-point, away from Γ, VASP relaxed nine defect structures with PBEsol, and then, with r²SCAN+rVV10, the best at each charge that the defect held. A relaxation stops, often at its first step in the second functional, once it is predicted to gain under 4 meV more in the first or 8 meV in the second, and that gain is counted. One that runs out of steps may have up to 50 meV left. The size correction (after Kumagai and Oba) uses a static permittivity of 11.9.", "H₂ is taken as no richer than at 1000 K and 1 bar, and all else is at 0 K.", "The remaining notes are on the crystal's structure and ground state.", "The gap in r²SCAN+rVV10 is typically 20 to 30% too narrow, by our tests."], "caution": "Some of these results are doubtful; see the notes after them.", "values": {"host_band_gap_eV": 2.81, "stable_charges": [1, -1], "transition_levels": [{"charges": "+1/-1", "above_valence_band_eV": 1.66, "below_conduction_band_eV": 1.15}], "formation_energy_with_fermi_level_at_valence_band_top_eV": {"+1": 0.31, "-1": 3.62}, "formation_energy_with_fermi_level_in_mid_gap_eV": 1.71, "growth_for_these_energies": {"favours_the_defect": "most", "chemical_potentials_from_elements_at_0_K_eV": {"H": -0.71}, "in_equilibrium_with": ["H₂ gas at 1000 K and 1 bar"]}}, "structure": {"cell": {"a": 6.609}, "sites": [["Ba", "4a", 0, 0, 0], ["Se", "4b", 0.5, 0.5, 0.5]], "relaxed_in": "r²SCAN+rVV10", "starting_structure": "a measured one from the Crystallography Open Database"}, "ground_state": {"method": "r²SCAN+rVV10", "program": "our DFT code", "energy_above_hull_meV_per_atom": 0, "magnetic_order": "none"}, "notes_on_the_results": {"notes": ["Aligned by the mean electrostatic potential, HSE06's valence-band top lies 0.32 eV below r²SCAN+rVV10's, and its conduction-band bottom 0.26 eV above r²SCAN+rVV10's, whose gap is 2.23 eV with the supercell's settings. Unless it is said below, a deep level stays put while those edges move, so its depth changes by that edge's shift.", "The level (+1/−1) takes more than one electron at once (negative U), and there the charge 0 lies 0.21 eV higher with its electron self-trapped (and its self-interaction taken out).", "At a charge of +1, it has 1 Se at 1.49 Å. At a charge of −1, it has 4 Ba at 2.65 Å and 4 Se at 3.07 Å.", "The following capture's numbers are only for information, and aren't settled, since one of its two states is never stable. At a charge of 0 the defect can capture a hole from the valence-band top, which frees 1.87 eV. The atoms then move, by 4.1 amu^½ Å in mass-weighted distance, and give 1.13 eV to phonons, so the emission peaks at 0.74 eV. Of that relaxation, 0.17 eV is the correction for the cell's size, mostly for the ions' polarisation beyond it. The motion and its forces are only those within the cell. By the forces that set off that motion, the phonons' mean energy is 107 meV, and so the Huang–Rhys factor is 11. That makes the band 0.82 eV wide at half its height in the cold, and 0.83 eV at 300 K. The two states' parabolas cross 0.12 eV up, which is the classical barrier to capture without light. Any error in HSE06's gap passes into these energies. This capture is at the level (+1/0), 1.87 eV above the valence-band top and 0.94 eV below the conduction-band bottom. That isn't among the levels above, since the state at a charge of 0 misses being stable by 0.21 eV where it comes nearest. In that state the electron traps itself. 41% of its orbital is on one Se, with 23% on one H nearby. The Se's bond to H, of 1.49 Å, lengthens by 0.35 Å, and its 6 bonds to Ba, of 3.44 Å, shorten by between 0.05 and 0.14 Å.", "With the Fermi level at the valence-band top, the formation energy is 2.18 eV at a charge of 0. By these runs that charge is never stable.", "Only the nearest neighbours are listed, so longer bonds may be left out. HSE06 often makes so wide a gap too narrow, by a few tenths of an eV or, in the widest, by over 2 eV, so levels may lie further from one edge or both than is given, and one just inside the true gap may be missed. The edges' error also passes into the formation energies of charged states, and of those with a shallow or localised carrier."]}, "run_times": {"this_property": ["Our DFT code, r²SCAN single point, 2 runs (2 atoms): 5 s (5×5×5 k-mesh) and 5 s (8×8×8 k-mesh) on 4 vCPUs (AMD EPYC).", "Our DFT code, r²SCAN single point with band energies, 4 runs (2 atoms): from 4 s (5×5×5 k-mesh, bands at 11 k-points) to 6 s (5×5×5 k-mesh, bands at 47 k-points) on 4 vCPUs (AMD EPYC), summing to 20 s.", "Our DFT code, HSE06 single point with band energies (2 atoms, 5×5×5 k-mesh, bands at 2 k-points): 10 s on 16 vCPUs (AMD EPYC).", "Our DFT code, r²SCAN DFPT Γ-point phonons, permittivity and Born charges with their ground state (2 atoms, 6×6×6 k-mesh, further k-points of its own for the field's response): 13 s on 4 vCPUs (AMD EPYC).", "pydefect, finite-size charge corrections, 13 runs: 2 to 4 s each on 4 vCPUs (AMD EPYC), summing to 35 s.", "Its runs, timed or not, include those on the perfect crystal, and any on an element, but not those behind its hull of competing phases."]}}